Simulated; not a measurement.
{"formula": "K3MoF7", "space_group": "Cm", "property": "orbital make-up of the electronic states", "method": {"name": "r²SCAN+U (U = 2.7 eV on Mo), with Löwdin's projections of the states", "program": "our DFT code", "known_error": "In our tests on eleven compounds of Cr to Ni, VASP's U, which acts on other orbitals than our DFT code's, gave the d states 1 to 9 points more of the valence edge, in one made the lowest empty state another band's, and moved the d states' centre up by up to 0.4 eV and the anion's p down by up to 0.6 in the five where those were compared, while another choice of orbitals often changes a share by 10 to 60% of itself."}, "notes": ["Our DFT code projects the states on free atoms' orbitals, made orthogonal by Löwdin's method, and our own script averages over energy, so counts and shares are approximate.", "A shell's centre is the mean energy of the middle 80% of its filled states, over all its element's atoms, and its marks are the means around their 10% and 90% points. Its count includes its share of the bonds, so a formally empty shell has one too.", "What a shell has below the lowest energy that is counted, as in the 2s bands of N, O and F, is left out, so its count can be short.", "Energies are from the valence-band top, and states are counted down to −12 eV, or −17 for K 3p. A shell may have gaps between its marks, so its centre is a mean and needn't be a level. Weight in a distant band can pull a mark far out, and the centre too.", "The U lowers the filled states of the shell that it acts on and raises the empty ones, so these figures depend on its size.", "The shares of the highest filled and the lowest empty state are means over any states that are degenerate with them. Those within 0.3 eV can differ, since a flatter band nearby can outweigh that state.", "The rest of the states lies in shells that aren't named, such as most elements' outer s, or in no orbital, as between the atoms. Most metals' empty p shells aren't projected on, so their neighbours' counts and shares take in part of that weight.", "The remaining notes are on the crystal's structure and ground state.", "The gap in r²SCAN+U may be too narrow, but a U on Mo or W can also open a gap in a crystal that is really a metal.", "r²SCAN+U can choose the wrong magnetic order, or give one to a crystal that really has none."], "caution": "The crystal's structure or ground state is in some doubt; see the notes after the results.", "values": {"filled_shells": {"K 3p": {"electrons_per_atom": 6.0, "centre_eV": -11.73, "lower_mark_eV": -12.0, "upper_mark_eV": -11.6}, "Mo 4d": {"electrons_per_atom": 3.4, "centre_eV": -3.55, "lower_mark_eV": -5.6, "upper_mark_eV": 0.0}, "F 2p": {"electrons_per_atom": 5.7, "centre_eV": -3.63, "lower_mark_eV": -5.2, "upper_mark_eV": -2.5}}, "shares_within_0.3_eV_of_the_valence_band_top_percent": {"Mo 4d": 59, "F 2p": 37, "the rest": 4}, "shares_within_0.3_eV_of_the_conduction_band_bottom_percent": {"Mo 4d": 71, "F 2p": 22, "the rest": 7}, "shares_of_the_highest_filled_state_percent": {"Mo 4d": 58, "F 2p": 38, "the rest": 4}, "shares_of_the_lowest_empty_state_percent": {"Mo 4d": 71, "F 2p": 22, "the rest": 8}, "other_spins_edge_below_the_valence_band_top_eV": 2.22, "other_spins_edge_above_the_conduction_band_bottom_eV": 0.83, "top_and_bottom_have_opposite_spins": false}, "structure": {"cell": {"a": 8.416, "b": 8.129, "c": 6.759, "beta": 124.55}, "sites": [["K", "2a", 0, 0, 0], ["K", "4b", 0.007, 0.2662, 0.517], ["Mo", "2a", 0.4595, 0, 0.9831], ["F", "2a", 0.1666, 0, 0.7637], ["F", "2a", 0.3655, 0, 0.2047], ["F", "2a", 0.6357, 0, 0.8695], ["F", "4b", 0.1379, 0.3333, 0.2296], ["F", "4b", 0.3784, 0.213, 0.7865]], "relaxed_in": "r²SCAN+U (U = 2.7 eV on Mo)", "starting_structure": "a calculated one from the Open Quantum Materials Database"}, "ground_state": {"method": "r²SCAN+U", "program": "our DFT code", "energy_above_hull_meV_per_atom": 0, "magnetic_order": "ferromagnetic", "kind_of_order_is_decided_in_this_method": false}, "notes_on_the_results": {"notes": ["The highest energy at which K 3p holds most of the states is −11.51 eV, and the next band begins 5.70 eV above that.", "The remaining notes are on the crystal's structure and ground state.", "The magnetic order is undecided, since the lowest states are too close to rank with confidence.", "The electrons with a U may settle in several states, and this is the lowest that a search found in this cell."]}, "run_times": {"this_property": ["Our DFT code, r²SCAN+U single point with density of states (11 atoms, 5×5×5 k-mesh, 1,210-point k-mesh for the density of states, spin-polarised): 96 s on 16 vCPUs (Intel Xeon)."]}}